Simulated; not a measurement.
{"formula": "Ba6In2NF", "space_group": "Fm-3m", "property": "orbital make-up of the electronic states", "method": {"name": "r²SCAN+rVV10, with Löwdin's projections of the states", "program": "our DFT code", "known_error": "In our tests on 61 crystals, our DFT code and VASP agreed within 0.05 eV on a centre and 1 point on a share nine times in ten, but another choice of orbitals often changes a share by 10 to 60% of itself, and typically moves a centre by 0.1 eV, or by 0.3 for an early metal's d and 0.7 for a metal's p."}, "notes": ["Our DFT code projects the states on free atoms' orbitals, made orthogonal by Löwdin's method, and our own script averages over energy, so counts and shares are approximate.", "A shell's centre is the mean energy of the middle 80% of its filled states, over all its element's atoms, and its marks are the means around their 10% and 90% points. Its count includes its share of the bonds, so a formally empty shell has one too.", "What a shell has below the lowest energy that is counted, as in the 2s bands of N, O and F, is left out, so its count can be short.", "Energies are from the Fermi level, and states are counted down to −12 eV, or −17 for Ba 5p and In 5s. A shell may have gaps between its marks, so its centre is a mean and needn't be a level. Weight in a distant band can pull a mark far out, and the centre too.", "Densities of states are of both spins, and are converged to about 5%, except beside narrow peaks and in dips. Those at the Fermi level are averaged over about 0.1 eV, so beside a steep edge they take in its tail.", "The rest of the states lies in shells that aren't named, such as most elements' outer s, or in no orbital, as between the atoms. Most metals' empty p shells aren't projected on, so their neighbours' counts and shares take in part of that weight.", "The empty d shell of Ba is projected on for the shares, and not for the counts.", "The d shell of Ba is wide enough to take in part of the neighbours' states, so its weight at the Fermi level can be too high.", "These states are calculated without spin–orbit coupling, which would split Ba 5p and In 5p."], "caution": "The crystal's structure or ground state is in some doubt; see the notes after the results.", "structure": {"cell": {"a": 11.085}, "sites": [["Ba", "24e", 0.2418, 0, 0], ["In", "8c", 0.25, 0.25, 0.25], ["N", "4a", 0, 0, 0], ["F", "4b", 0.5, 0.5, 0.5]], "relaxed_in": "r²SCAN+rVV10", "starting_structure": "a calculated one from the Materials Project"}, "values": {"filled_shells": {"Ba 5p": {"electrons_per_atom": 6.0, "centre_eV": -14.05, "lower_mark_eV": -14.6, "upper_mark_eV": -13.5}, "In 5s": {"electrons_per_atom": 1.6, "centre_eV": -4.71, "lower_mark_eV": -5.1, "upper_mark_eV": -4.2}, "In 5p": {"electrons_per_atom": 3.3, "centre_eV": -0.61, "lower_mark_eV": -1.3, "upper_mark_eV": -0.2}, "N 2p": {"electrons_per_atom": 4.8, "centre_eV": -2.02, "lower_mark_eV": -2.2, "upper_mark_eV": -1.9}, "F 2p": {"electrons_per_atom": 5.7, "centre_eV": -7.09, "lower_mark_eV": -7.1, "upper_mark_eV": -7.0}}, "states_at_the_fermi_level_per_eV_per_atom": 0.59, "mean_states_per_eV_per_atom_in_ranges_from_the_fermi_level": {"−1.5 to 0 eV": 0.65, "−0.3 to 0 eV": 0.82, "0 to 0.3 eV": 0.6, "0 to 1.5 eV": 0.49}, "shares_at_the_fermi_level_percent": {"Ba 5d": 51, "In 5p": 42, "In 5s": 1, "the rest": 6}, "states_at_the_fermi_level_per_eV_per_atom_of_its_element": {"Ba 5d": 0.5, "In 5s": 0.019, "In 5p": 1.24, "N 2p": 0.018, "F 2p": 0.002}}, "ground_state": {"method": "r²SCAN+rVV10", "program": "our DFT code", "energy_above_hull_meV_per_atom": 0, "magnetic_order": "ferromagnetic"}, "notes_on_the_results": {"notes": ["Within 1.5 eV of the Fermi level the density of states, per eV and atom and averaged over about 0.1 eV, is highest (1.03) at −0.30 eV. It stays above half of that from −0.97 to +0.23 eV. Within 1.5 eV of the Fermi level it is lowest (0.15) at +0.45 eV.", "The remaining notes are on the crystal's structure and ground state.", "DFT often gives a metal weak moments that the real one lacks, so this one's may not be real."]}, "run_times": {"this_property": ["Our DFT code, r²SCAN+rVV10 single point with density of states, 2 runs (10 atoms, 6×6×6 k-mesh, 11×11×11 k-mesh for the density of states, spin-polarised): 38 to 40 s each on 16 vCPUs (AMD EPYC).", "Of these, the runs added for the analysis of the shells (methods run: r²SCAN+rVV10) used 11 vCPU-minutes.", "Of these, the runs added for the analysis of the Fermi level (methods run: r²SCAN+rVV10) used 10 vCPU-minutes.", "A calculation may also rest on runs that weren't added for it."]}}